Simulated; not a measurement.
{"formula": "Sr3Au3In8", "space_group": "Immm", "property": "Bader charges", "method": {"name": "r²SCAN, with Bader's analysis of the density", "program": "our DFT code", "known_error": "In our tests on over 100 crystals, our DFT code's and VASP's mean charges of an element differed by 0.01 e in the median, and by about 0.3 e at most, in perchlorates, where our DFT code's match a calculation with all the electrons."}, "notes": ["Sites are numbered by element in the order of the structure's list, and are given only where an element's atoms differ by 0.05 e or more.", "A Bader charge is not an oxidation state: in a salt it's usually smaller, and in an alloy it also counts how the atoms share the space.", "Our own script averages the atoms' charges, and gives any maximum of the density on a bond between two like atoms of a non-metal or metalloid to those atoms.", "Electrons between the atoms, as in an electride, count as an atom's unless the density has a maximum there.", "The values leave out spin–orbit coupling."], "values": {"mean_charges_e": {"Sr": 1.39, "Au": -1.06, "In": -0.12}, "charges_of_unlike_sites_e": {"In1": 0.04, "In2": -0.28}, "mean_basin_volumes_Å3": {"Sr": 20.5, "Au": 28.6, "In": 27.4}}, "structure": {"cell": {"a": 4.759, "b": 11.383, "c": 13.553}, "sites": [["Sr", "2a", 0, 0, 0], ["Sr", "4i", 0, 0, 0.3344], ["Au", "2d", 0.5, 0, 0.5], ["Au", "4h", 0, 0.2435, 0.5], ["In", "8l", 0, 0.2851, 0.1191], ["In", "8l", 0, 0.3713, 0.3263]], "relaxed_in": "r²SCAN", "starting_structure": "a calculated one from the Alexandria database"}, "ground_state": {"method": "r²SCAN", "program": "our DFT code", "energy_above_hull_meV_per_atom": 60, "magnetic_order": "none"}, "notes_on_the_results": {"notes": ["The remaining notes are on the crystal's structure and ground state.", "Another structure of this formula, one from Alexandria in space group C2/m, lies 7 meV per atom below the crystal."]}, "run_times": {"this_property": ["Our DFT code, r²SCAN single point with Bader charges (14 atoms, 288 k-points): 21 s on 16 vCPUs (Intel Xeon)."]}}